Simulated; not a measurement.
{"formula": "CsSr2Br5", "space_group": "Immm", "property": "relaxed structure and formation energy", "method": {"name": "r²SCAN+rVV10", "program": "dft"}, "notes": ["A learned potential took the relaxation's first steps, and DFT finished it. No distortion of lower symmetry was looked for, except any that an order of spins or orbitals brings, so the crystal may be unstable against one.", "The hull is built from a list of measured and predicted phases of these elements, in the same method. Most of those were relaxed by a learned potential and then loosely by DFT, which in a few left the potential's cell as it was.", "A label such as Br1 counts that element's sites, in the structure's order.", "The formation energy is relative to bcc Cs, fcc Sr (ferromagnetic in r²SCAN+rVV10, unlike the real metal; the moments lower that metal by about 8 meV per Sr atom) and solid Br₂.", "The gap of a halide in r²SCAN+rVV10 is typically 25 to 35% too narrow, by our tests."], "values": {"formation_energy_eV_per_atom": -2.335, "energy_above_hull_meV_per_atom": 28, "cohesive_energy_eV_per_atom": 3.84, "band_gap_eV": 4.52, "gap_is_direct": true, "least_direct_gap_eV": 4.52, "density_g_per_cm3": 4.14, "volume_Å3_per_atom": 35.48, "magnetic_order": "none", "dimensions_of_bonding": 3, "is_polar": false, "nearest_neighbours_Å": {"Sr–Br": 2.98, "Cs–Br": 3.84}, "neighbours": {"Cs": "10 Br at 3.84 Å", "Sr": "7 Br (1 at 2.98, 4 at 3.10 and 2 at 3.14 Å)", "Br1": "2 Sr at 2.98 Å (180° apart) and 2 Cs at 3.84 Å", "Br2": "3 Sr (2 at 3.10 and 1 at 3.14 Å) and 2 Cs at 3.84 Å"}, "lowest_mixture_of_other_formulas": [{"formula": "CsSrBr3", "space_group": "Cmcm", "share_of_atoms": 0.625, "formation_energy_eV_per_atom": -2.287, "structure_is_from": "the Materials Project"}, {"formula": "SrBr2", "space_group": "P4/n", "share_of_atoms": 0.375, "formation_energy_eV_per_atom": -2.424, "structure_is_from": "the Materials Project"}], "energy_above_that_mixture_meV_per_atom": 4}, "structure": {"cell": {"a": 4.606, "b": 7.687, "c": 16.035}, "sites": [["Cs", "2a", 0, 0, 0], ["Sr", "4j", 0.5, 0, 0.3141], ["Br", "2d", 0.5, 0, 0.5], ["Br", "8l", 0, 0.2628, 0.3454]], "relaxed_in": "r²SCAN+rVV10", "before_relaxation": {"source": "a calculated one from the Alexandria database", "space_group": "Immm", "cell": {"a": 4.75, "b": 7.786, "c": 16.383}, "sites": [["Cs", "2a", 0, 0, 0], ["Sr", "4j", 0.5, 0, 0.3149], ["Br", "2d", 0.5, 0, 0.5], ["Br", "8l", 0, 0.26, 0.3424]]}}, "notes_on_the_results": {"notes": ["Through its 7 Br, Sr shares edges with 6 Sr, and a corner with 1 Sr. That count leaves out Cs.", "The crystal lies 28 meV per atom above another structure of this formula, one built by analogy with a form of Sr₂InBr₅, in space group P2_1/c. That structure has a formation energy of −2.363 eV per atom and 33.7 Å³ per atom, and is listed with 32 atoms in its primitive cell. On its own mesh of k-points, that structure's gap is 5.1 eV in r²SCAN+rVV10.", "The relaxed crystal is itself among the listed phases, one from Alexandria.", "No moments survive from a start with parallel spins.", "The band gap is direct, at Γ."], "on_the_method": {"known_error": "On compounds with a large volume per atom in our tests, it missed measured formation enthalpies by 0.06 eV per atom and volumes by 1.7% on average. Its competing phases and elements may have used any of our builds. Put on one zero, their energies agreed within 0.13 meV per atom in nine of ten, but about one magnetic run in fifty ended in another state."}}, "run_times": {"relaxation_and_ground_state": ["The learned potential PET-MAD, first guess at the structure, which DFT may not use (8 atoms): 15 s on 4 vCPUs (AMD EPYC).", "r²SCAN+rVV10 single point (8 atoms, 45 k-points, spin-polarised): 8 s on 4 vCPUs (AMD EPYC).", "r²SCAN+rVV10 relaxation (8 atoms, 45 k-points, 6 steps): 15 s on 4 vCPUs (AMD EPYC).", "r²SCAN+rVV10 relaxation (8 atoms, 135 k-points, 3 steps): 6 s on 16 vCPUs (AMD EPYC).", "r²SCAN+rVV10 single point with band energies, 2 runs (8 atoms, 45 k-points): 8 s (bands at 15 k-points) and 9 s (bands at 42 k-points) on 4 vCPUs (AMD EPYC).", "Together these used 5.3 vCPU-minutes."]}}